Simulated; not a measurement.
{"formula": "BaHfPt", "space_group": "P4/nmm", "property": "Bader charges", "method": {"name": "r²SCAN, with Bader's analysis of the density", "program": "our DFT code", "known_error": "In our tests on over 100 crystals, our DFT code's and VASP's mean charges of an element differed by 0.01 e in the median, and by about 0.3 e at most, in perchlorates, where our DFT code's match a calculation with all the electrons."}, "notes": ["A Bader charge is not an oxidation state: in a salt it's usually smaller, and in an alloy it also counts how the atoms share the space.", "Our own script averages the atoms' charges, and gives any maximum of the density on a bond between two like atoms of a non-metal or metalloid to those atoms.", "Electrons between the atoms, as in an electride, count as an atom's unless the density has a maximum there.", "The values leave out spin–orbit coupling."], "values": {"mean_charges_e": {"Ba": 1.03, "Hf": 1.46, "Pt": -2.49}, "mean_basin_volumes_Å3": {"Ba": 30.9, "Hf": 16.9, "Pt": 37.4}}, "structure": {"origin_choice": 2, "cell": {"a": 4.754, "c": 7.546}, "sites": [["Ba", "2c", 0.25, 0.25, 0.3735], ["Hf", "2a", 0.75, 0.25, 0], ["Pt", "2c", 0.25, 0.25, 0.8349]], "relaxed_in": "r²SCAN", "starting_structure": "a calculated one from the Alexandria database"}, "ground_state": {"method": "r²SCAN", "program": "our DFT code", "energy_above_hull_meV_per_atom": 65, "magnetic_order": "none"}, "run_times": {"this_property": ["Our DFT code, r²SCAN single point with Bader charges (6 atoms, 512 k-points): 23 s on 4 vCPUs (AMD EPYC)."]}}